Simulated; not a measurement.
{"formula": "NaAgBe2F6", "space_group": "C2/c", "property": "electric field gradients and quadrupole couplings", "method": {"name": "r²SCAN", "program": "dft", "known_error": "In our tests on 74 crystals, 83 quadrupole couplings of various elements lay typically 10% from the measured ones, and within 25% four times in five, though small ones can be far off."}, "notes": ["The gradients are for atoms at rest. Vzz is the tensor's principal value of largest size. A coupling is the size of eQVzz/h, for the isotope's tabulated quadrupole moment Q (Stone, IAEA, INDC(NDS)-0833, 2021). A site's number counts its element's sites in the structure's order.", "The remaining notes are on the crystal's structure and ground state.", "r²SCAN puts Cu's and Ag's filled d levels too high, so such a compound's gap is typically 1 to 2 eV too narrow, and can close."], "caution": "Some of these results are doubtful; see the notes after them.", "structure": {"cell": {"a": 9.844, "b": 9.531, "c": 5.083, "beta": 102.51}, "sites": [["Na", "4e", 0, 0.1012, 0.25], ["Ag", "4e", 0, 0.6929, 0.25], ["Be", "8f", 0.2125, 0.4148, 0.2627], ["F", "8f", 0.13, 0.0857, 0.6705], ["F", "8f", 0.1433, 0.2746, 0.1888], ["F", "8f", 0.1574, 0.4815, 0.5102]], "relaxed_in": "r²SCAN", "starting_structure": "a calculated one from the Alexandria database"}, "values": {"sites": {"Na": {"Vzz_1e21_V_per_m2": 0.84, "asymmetry": 0.01, "Vzz_axis": "at 59° to its shortest bond (to F)", "isotope": "23Na", "quadrupole_coupling_size_MHz": 2.11, "highest_NQR_line_MHz": 1.05}, "Ag": {"Vzz_1e21_V_per_m2": -5.94, "asymmetry": 0.82}, "Be": {"Vzz_1e21_V_per_m2": -0.37, "asymmetry": 0.61, "isotope": "9Be", "quadrupole_coupling_size_MHz": 0.479, "highest_NQR_line_MHz": 0.254}, "F1": {"Vzz_1e21_V_per_m2": 5.67, "asymmetry": 0.37}, "F2": {"Vzz_1e21_V_per_m2": 5.41, "asymmetry": 0.79}, "F3": {"Vzz_1e21_V_per_m2": 8.28, "asymmetry": 0.18}}}, "ground_state": {"method": "r²SCAN", "program": "dft", "energy_above_hull_meV_per_atom": 2, "magnetic_order": "none"}, "notes_on_the_results": {"notes": ["Where the asymmetry is near 1, Vzz's sign and axis say little."]}, "run_times": {"this_property": ["r²SCAN single point with electric field gradients (20 atoms, 180 k-points): 9 s on 16 vCPUs (Intel Xeon)."]}}